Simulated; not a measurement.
{"formula": "C5H4CuO4", "space_group": "P4_12_12", "property": "Bader charges", "method": {"name": "r²SCAN+rVV10, with Bader's analysis of the density", "program": "our DFT code", "known_error": "In our tests on over 100 crystals, our DFT code's and VASP's mean charges of an element differed by 0.01 e in the median, and by about 0.3 e at most, in perchlorates, where our DFT code's match a calculation with all the electrons."}, "notes": ["Sites are numbered by element in the order of the structure's list, and are given only where an element's atoms differ by 0.05 e or more.", "A Bader charge is not an oxidation state: in a salt it's usually smaller, and in an alloy it also counts how the atoms share the space.", "Our own script averages the atoms' charges, and gives any maximum of the density on a bond between two like atoms of a non-metal or metalloid to those atoms.", "The remaining notes are on the crystal's structure and ground state.", "r²SCAN binds monovalent Cu in oxides too weakly against divalent Cu and the metal, by about 0.1 eV for each Cu atom in our test against measurement. So it makes Cu₂O unstable against CuO and Cu, though the real one is stable.", "Without a U, the gap in r²SCAN+rVV10 of a compound with moments on an open d shell can be several times too narrow.", "r²SCAN+rVV10 can choose the wrong magnetic order, or give one to a crystal that really has none."], "caution": "The crystal's structure or ground state is in some doubt; see the notes after the results.", "structure": {"cell": {"a": 6.601, "c": 11.886}, "sites": [["Cu", "4a", 0.2294, 0.2294, 0], ["H", "8b", 0.039, 0.6273, 0.7532], ["H", "8b", 0.1534, 0.7387, 0.6262], ["C", "4a", 0.8749, 0.8749, 0], ["C", "8b", 0.0365, 0.8713, 0.0866], ["C", "8b", 0.1654, 0.7052, 0.7151], ["O", "8b", 0.0244, 0.8023, 0.4235], ["O", "8b", 0.0148, 0.7529, 0.1688]], "relaxed_in": "r²SCAN+rVV10", "starting_structure": "a measured one from the Crystallography Open Database"}, "values": {"mean_charges_e": {"Cu": 1.24, "H": 0.09, "C": 0.65, "O": -1.21}, "charges_of_unlike_sites_e": {"C1": -0.07, "C2": 1.69, "C3": -0.04}, "mean_basin_volumes_Å3": {"Cu": 11.3, "H": 5.4, "C": 7.6, "O": 14.7}}, "ground_state": {"method": "r²SCAN+rVV10", "program": "our DFT code", "energy_above_hull_meV_per_atom": 207, "magnetic_order": "antiferromagnetic"}, "notes_on_the_results": {"notes": ["The remaining notes are on the crystal's structure and ground state.", "Its volume ends 6% smaller than in the measured structure from which it began."]}, "run_times": {"this_property": ["Our DFT code, r²SCAN+rVV10 single point with Bader charges (56 atoms, 72 k-points, spin-polarised): 2.1 min on 16 vCPUs (AMD EPYC)."]}}